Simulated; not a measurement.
{"formula": "BaAg2", "space_group": "P6/mmm", "property": "surface energy and work function", "of": {"face": "(0 0 0 1)", "terminations": ["Ba, with 2 Ag at 2.18 Å beneath it as cut", "2 Ag, with Ba at 2.18 Å beneath it as cut"]}, "method": {"name": "r²SCAN on a slab", "program": "dft", "known_error": "In our r²SCAN tests, work functions were 0.2 eV too low on average and up to 0.7 (37 faces of 16 crystals), and five elements' mean surface energies within 21% of measurement; compounds' are untested."}, "notes": ["The surface stress is rough: in our test on one face of a metal, it went from 0.8 to 1.9 N/m with the mesh and the thickness.", "The cut breaks 29.3 Ba–Ag (3.55 Å) bonds per nm², for the two new faces together.", "The slab's two sides differ, so its energy and stress are their means, and any pair of numbers is in the order of the terminations.", "The slab is bare and stoichiometric. A learned potential (PET-OMat) chose its cut and starting positions, from which r²SCAN relaxed it, with its middle held. A reconstruction may have been missed, and no other thickness was tried."], "caution": "The crystal's structure or ground state is in some doubt; see the notes after the results.", "structure": {"cell": {"a": 4.859, "c": 4.363}, "sites": [["Ba", "1a", 0, 0, 0], ["Ag", "2d", "1/3", "2/3", 0.5]], "relaxed_in": "r²SCAN", "starting_structure": "a measured one from the Crystallography Open Database", "slab": {"atoms": 12, "thickness_A": 17.5, "surface_cell": {"a": 4.86, "b": 4.86, "gamma": 120.0}}}, "values": {"mean_surface_energy_J_per_m2": 0.69, "work_function_eV": [2.39, 4.22], "mean_tensile_surface_stress_averaged_over_directions_N_per_m": 0.4, "outer_atoms_move_out_from_slab_middle_A": [{"Ba": -0.13}, {"Ag": -0.05}]}, "ground_state": {"method": "r²SCAN", "program": "dft", "energy_above_hull_meV_per_atom": 0, "magnetic_order": "none"}, "notes_on_the_results": {"notes": ["Another cut of this face gives 0.7 J/m².", "The remaining notes are on the crystal's structure and ground state.", "The crystal's relaxation moved far from the starting structure.", "Its volume ends 6% larger than in the measured structure from which it began, which is beyond the usual error.", "The crystal's relaxation began in space group Imma with 6 atoms in the primitive cell, and ended within 0.03 Å of the higher symmetry of space group P6/mmm."]}, "run_times": {"this_property": ["The learned potential PET-OMat, first guess at the structure, which DFT may not use (3 atoms): 8 s on 4 vCPUs (AMD EPYC).", "The learned potential PET-OMat, screening and relaxations of candidate slabs, 3 runs (at most 112 atoms): from 22 s (1 face) to 75 s (12 faces) on 16 vCPUs (Intel Xeon), summing to 2.0 min.", "r²SCAN relaxation in a fixed cell, 4 runs (cell with vacuum): from 12 s (12 atoms, 64 k-points, 4 steps) to 39 s (24 atoms, 40 k-points, 4 steps) on 16 vCPUs (AMD EPYC), summing to 97 s.", "r²SCAN single point, 4 runs: from 16 s (6 atoms, 1,260 k-points) to 41 s (24 atoms, 84 k-points, cell with vacuum) on 16 vCPUs (AMD EPYC), summing to 1.7 min.", "r²SCAN single point, 4 runs: from 11 s (3 atoms, 2,160 k-points) to 87 s (3 atoms, 3,168 k-points) on 4 vCPUs (AMD EPYC), summing to 2.6 min.", "Together these used 97 vCPU-minutes.", "These runs were for 4 cuts of its faces together."]}}